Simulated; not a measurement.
{"property": "capture of carriers at a defect's level", "host": "cuprite Cu₂O", "formula": "Cu2O", "space_group": "Pn-3m", "defect": "Zn on a site of Cu", "symbol": "Zn_Cu", "level": "(+1/0)", "series": ["Capture at the levels of Zn_Cu in cuprite Cu₂O", "Capture at the (+1/0) level of Zn_Cu in cuprite Cu₂O, alone and with a neighbouring defect", "Capture at the (+1/0) level of defects on a site of Cu in cuprite Cu₂O", "Capture at the (+1/0) level of Zn on a cation's site, in several hosts"], "method": "Every value is calculated by DFT, and not measured, in our plane-wave PAW DFT code. Each is under its method's name: the screened hybrid HSE06; DD-r²SCAN, which is r²SCAN with a share of 1/ε∞ = 0.156 of unscreened exact exchange; the middle-range hybrid HISS; or plain r²SCAN, whose gap is too narrow. The cell has 120 sites, on r²SCAN's lattice, with one mean-value k-point and smooth cutoffs centred on 510 eV (HSE06 and HISS) and 540 eV (DD-r²SCAN and r²SCAN). Each charge's start came from a search of many sites, shapes and spins in r²SCAN and HSE06, on an earlier build. HSE06 relaxed those starts. To find two states that a downhill path joins, one charge's structure is then given the other charge and relaxed. Each method relaxed both states at those spins, and followed each along the line through the minima, with closed shells kept unpolarised. Lower electronic states were searched for at both minima's structures, and not at the other points. The points take a looser SCF tolerance than the default, which moved a test's energy by under 0.2 meV. Where the carrier leaves its orbital on the defect, the difference of the two curves is extended as a straight line. Levels have Kumagai and Oba's correction (Phys. Rev. B 89, 195205), and count from that method's own band edges. The ions beyond the cell are added, as a second vibration that a point charge displaces, to the relaxation energies, Huang–Rhys factors, light, barriers and cross-sections. Cross-sections follow Alkauskas, Yan and Van de Walle (Phys. Rev. B 90, 075202), on each method's anharmonic curves. All take HSE06's electron–phonon coupling with the bands within 26 meV of the edge, uncorrected for the cell's charge, and a point charge's Sommerfeld factor at HSE06's harmonic mean mass. That analysis is by our own code. There is no spin–orbit coupling, dispersion term, vibrational entropy or narrowing of the gap by vibrations.", "lab_check": {"result": "This kind missed most of the marks that were set before it was compared with measurements. Only its levels passed. The figures are HSE06's, mostly for Si, Ge and GaN, and no gate oxide or silicon nitride was checked.", "levels": "Passed in HSE06 and DD-r²SCAN, and missed in the other two. 55 of 57 were found, and missed by 0.13 eV on average (10% of the gap), and by up to 0.67. DD-r²SCAN's missed by 0.13, HISS's by 0.18 and r²SCAN's by 0.28. Differences within a host missed by 0.14 eV, which is 90% of their mean size, though those over 0.2 eV had the right sign in 93% of pairs. The only three in oxides (Ga₂O₃ and ZnO) were all about 0.4 eV too shallow (34 to 71% of their depth). HSE06's gaps of GaN and AlN are 8% too narrow, and the other hybrids' 5 to 16% too wide. Oxides' gaps may be further off.", "relaxation_energies": "Missed. 20 were too large by 0.17 eV on average (53% of the measured mean), as an offset and not a factor, and the other hybrids' were larger still. In GaN about 0.07 eV of that comes from how the measured ones are defined. Changes within a host were good to 28%, and those over 0.1 eV had the right sign in 96% of pairs. Ten phonon energies were 37% too low, largely as they leave out the ions beyond the cell.", "light": "Missed. All 16 energies were too low, by 0.45 eV on average (17%; DD-r²SCAN's missed by 12% and HISS's by 11%) and by up to 1.3 in ZnO, though changes over 0.2 eV within a host all had the right sign. Ten widths in GaN were within 11% on average, but their order was unreliable.", "cross_sections": "Missed badly. 30 of 44 got a value. The 16 that release under three times their relaxation energy were off by a median factor of 10, and by up to 10⁵. The other 14 were off by a median factor of about 6,000, and by up to 10¹⁰ or more, nearly all too low, as were all 7 at attractive centres.", "barriers": "Missed. The cross-sections' own had a value for only 11, which missed by 0.02 eV on average, or as much as their size. Of the 16 classical barriers on the curves, 8 were under 0.1 eV, and the rest were 0.12 to 2.3 eV. So a high barrier or a small cross-section here doesn't show that the real capture is slow."}, "known_error": "A random sample, of 69 levels of 25 defects, was repeated in HSE06 in a cell about twice as large, at one k-point. In gaps over 2 eV the levels moved by 0.3% of the gap on average, the relaxation energies by 1.5% of their mean and the barriers by 5% of theirs. In narrower gaps those were 1.3%, 7% and 27%, the last mostly in a few cases. Cross-sections typically moved under twofold, but at worst by over 10⁵ (in Ge). By the later, fuller set of those repeats, about one in nine distances between the minima, and one in seven Huang–Rhys factors, moved by 10% or more. Searching 26 crossings in all coordinates changed their barriers by about 20% of their mean, and lowered 5 by over 0.1 eV. In a small cell, VASP's HSE06 repeated 172 sums of the two relaxation energies to 0.3% of their mean in the wider gaps, and to 0.5% in the narrower. In one more it ended in another electronic state, and was 55% higher. A barrier that rests on an extended curve is rough. Searching 61 defects again, with three times the random moves, found a lower state at 7 of their 183 stable charges (4%).", "definitions": "Q is the mass-weighted distance along the straight line from the higher charge's minimum (x = 0) to the lower's (x = 1). A charge's relaxation energy is its energy at the other's structure above its own minimum. Its phonon energy is from the cell's curvature along Q about that minimum, and its Huang–Rhys factor counts the phonons in its relaxation. A barrier on the curves is the least classical energy at which the two states meet, with the carrier at its band's edge. Tunnelling or a crossing off the line can make a real activation energy far lower, and a repulsive centre's field adds to it. Marcus's is (released − λ)²/4λ, for the mean relaxation energy λ, where the two are within twofold. A capture is inverted if it releases more than the final charge's relaxation energy. Light's energies are vertical ones, between the level and that band's edge. They're given where they lie in the gap and both charges keep the carrier on the defect, and don't show that it glows. A width is at half height, for a Gaussian. It takes one vibration along the line for all those in the cell, and so is narrower than they would give wherever soft and stiff ones both take part. A cross-section is for direct capture by many phonons alone, into one final structure, and is the coefficient over √(3kT/m), with the density-of-states mass. It leaves out capture through excited or hydrogen-like states, other vibrations, Auger capture and light, so a real one can be far larger. The carrier is taken to be in its band, though many oxides trap holes by themselves. A host's atom between the sites, with an empty site beside it, has sometimes just swung aside by about 1 Å, with its bonds whole. A small v is a vacancy.", "notes_with_values_in_HSE06_unless_they_name_another_method": ["Some of these results are doubtful; see the notes after them."], "band_gap_eV": {"HSE06": 2.03, "DD-r²SCAN": 2.14, "HISS": 2.86, "r²SCAN": 0.79}, "level_above_valence_band_eV": {"HSE06": 1.34, "DD-r²SCAN": 1.32, "HISS": 1.91, "r²SCAN": 0.46}, "distance_between_the_minima_u½Å": {"HSE06": 6.25, "DD-r²SCAN": 6.43, "HISS": 5.65, "r²SCAN": 7.6}, "longest_move_of_an_atom_Å": {"HSE06": 0.55, "DD-r²SCAN": 0.57, "HISS": 0.51, "r²SCAN": 0.67}, "part_of_each_relaxation_energy_from_ions_beyond_the_cell_eV": 0.03, "states": [{"charge": 1, "net_spin_μB": 0, "structure_in_HSE06": "One Zn lies on a 2-fold site of Cu, with 2 O at 1.84 Å.", "relaxation_energy_eV": {"HSE06": 0.34, "DD-r²SCAN": 0.31, "HISS": 0.47, "r²SCAN": 0.15}, "phonon_energy_meV": {"HSE06": 7, "DD-r²SCAN": 7, "HISS": 10, "r²SCAN": 6}, "Huang_Rhys_factor": {"HSE06": 41.0, "DD-r²SCAN": 41.0, "HISS": 44.0, "r²SCAN": 19.0}}, {"charge": 0, "net_spin_μB": 1, "structure_in_HSE06": "One Zn lies 0.56 Å from a 2-fold site of Cu, with 2 O at 1.95 Å and 1 Cu at 2.52 Å.", "relaxation_energy_eV": {"HSE06": 0.3, "DD-r²SCAN": 0.31, "HISS": 0.42, "r²SCAN": 0.13}, "phonon_energy_meV": {"HSE06": 13, "DD-r²SCAN": 14, "HISS": 16, "r²SCAN": 10}, "Huang_Rhys_factor": {"HSE06": 20.0, "DD-r²SCAN": 20.0, "HISS": 25.0, "r²SCAN": 10.0}}], "electron_capture": {"reaction": "Zn_Cu(+1) + e⁻ → Zn_Cu(0)", "centre": "attractive", "energy_released_eV": {"HSE06": 0.69, "DD-r²SCAN": 0.82, "HISS": 0.94, "r²SCAN": 0.33}, "barrier_on_the_curves_eV": {"HSE06": "not found, as the level stops moving", "DD-r²SCAN": "not found, as the level stops moving", "HISS": "not found, as the level stops moving", "r²SCAN": "not found, as the level stops moving"}, "Marcus's_barrier_eV": {"HSE06": 0.11, "DD-r²SCAN": 0.21, "HISS": 0.14, "r²SCAN": 0.06}, "emitted_light_eV": {"HSE06": 0.39, "DD-r²SCAN": 0.52, "HISS": 0.52, "r²SCAN": 0.2}, "absorbed_light_that_frees_the_carrier_eV": {"HSE06": 1.02, "DD-r²SCAN": 1.14, "HISS": 1.41, "r²SCAN": 0.48}, "no_cross_section": "The curves give none."}, "hole_capture": {"reaction": "Zn_Cu(0) + h⁺ → Zn_Cu(+1)", "centre": "neutral", "energy_released_eV": {"HSE06": 1.34, "DD-r²SCAN": 1.32, "HISS": 1.91, "r²SCAN": 0.46}, "barrier_on_the_curves_eV": {"DD-r²SCAN": "over 2.5", "HISS": "over 2.5"}, "Marcus's_barrier_eV": {"HSE06": 0.84, "DD-r²SCAN": 0.82, "HISS": 1.22, "r²SCAN": 0.18}, "emitted_light_eV": {"HSE06": 1.01, "DD-r²SCAN": 1.01, "HISS": 1.45, "r²SCAN": 0.31}, "its_width_at_0_K_eV": {"HSE06": 0.16, "DD-r²SCAN": 0.16, "HISS": 0.19, "r²SCAN": 0.13}, "absorbed_light_that_frees_the_carrier_eV": {"HSE06": 1.64, "DD-r²SCAN": 1.63, "HISS": 2.33, "r²SCAN": 0.59}, "doubts_on_the_cross_section": "In HSE06 the capture releases over three times its relaxation energy, where one vibration gives far too little, and other routes usually take over.", "direct_multiphonon_cross_section_at_300_K_cm²": {"HSE06": "under 1e-24", "DD-r²SCAN": "under 1e-24", "HISS": "under 1e-24"}, "in_HSE06": {"coupling_eV_per_u½Å": 0.0006, "coupling_taken_at": "Zn_Cu(+1)", "Sommerfeld_factor_at_300_K": 1.0}}, "agreement_between_methods": {"the_level_lies": {"in the gap's upper half": "HSE06, DD-r²SCAN, HISS and r²SCAN"}, "the_electron's_capture_is": {"inverted": "HSE06, DD-r²SCAN, HISS and r²SCAN"}, "the_hole's_capture_is": {"inverted": "HSE06, DD-r²SCAN, HISS and r²SCAN"}, "range_of_λ_among_the_hybrids_as_percent_of_its_mean": 38}, "atoms_in_HSE06": {"orbital_that_takes_the_carrier": "By Löwdin's projections at x = 0.4 and one k-point, which can make like atoms differ, it has 23% on Zn1 (mostly s) and 8% on Cu1 (mostly d), and 8% on the half of the atoms that is furthest from the defect.", "bonds_and_near_distances_that_change_most_Å_from_+1_to_0": ["Cu1–Zn1 2.978 → 2.516", "O2–Zn1 1.835 → 1.951", "O1–Zn1 1.835 → 1.951", "O4–Cu1 1.829 → 1.878", "Cu1–O3 1.829 → 1.877", "Cu3–O1 1.860 → 1.829"], "columns": "atom | place at x = 0, in Å from the defect's middle | move to x = 1, in Å | moments at x = 0 and 1, in μB | Bader charges likewise", "nearest_atoms": ["Zn1 | 0.00 0.00 0.00 | 0.40 -0.02 -0.38 | 0.00 0.18 | 1.11 0.80", "O1 | 1.06 1.06 1.06 | -0.12 -0.01 0.10 | 0.00 0.05 | -1.18 -1.19", "O2 | -1.06 -1.06 -1.06 | -0.10 0.01 0.10 | 0.00 0.05 | -1.18 -1.19", "Cu1 | 2.11 -0.01 -2.10 | 0.07 0.00 -0.06 | 0.00 0.21 | 0.58 0.54", "Cu2 | 2.11 -2.11 0.00 | 0.07 0.03 -0.06 | 0.00 0.09 | 0.58 0.56", "Cu3 | 0.02 2.15 2.15 | -0.10 0.00 0.05 | 0.00 0.01 | 0.58 0.57", "O3 | 1.04 1.03 -3.16 | 0.09 0.03 -0.13 | 0.00 0.05 | -1.16 -1.16", "O4 | 3.17 -1.05 -1.04 | 0.15 -0.03 -0.08 | 0.00 0.05 | -1.16 -1.16"]}, "curves_in_HSE06": {"columns": "x | Q in u½Å | the cell's energy in eV above its own minimum, of Zn_Cu(+1) | of Zn_Cu(0). Brackets mark a point that the curve leaves out, as one charge's electrons are changing their state there or before it, and a dash one that wasn't obtained.", "points": ["-1.72 | -10.73 | 2.699 | –", "-1.48 | -9.25 | 1.583 | (1.333)", "-1.09 | -6.80 | 0.596 | (0.483)", "-0.54 | -3.40 | 0.098 | (0.236)", "0.00 | 0.00 | 0.000 | 0.261", "0.20 | 1.25 | 0.010 | 0.234", "0.40 | 2.50 | 0.040 | 0.176", "0.60 | 3.75 | 0.092 | 0.098", "0.80 | 5.00 | 0.175 | 0.029", "1.00 | 6.25 | 0.301 | 0.000", "1.45 | 9.06 | 0.830 | 0.215", "1.73 | 10.82 | 1.403 | 0.626", "2.06 | 12.85 | 2.370 | 1.436", "2.36 | 14.77 | 3.737 | 2.675"]}, "host_crystal": {"primitive_cell_Å": ["4.2470 0.0000 0.0000", "0.0000 4.2470 0.0000", "0.0000 0.0000 4.2470"], "supercell_matrix": [[-2, 1, 2], [2, -2, 1], [2, 1, 2]], "nearest_image_Å": 12.7, "means_over_directions_in_HSE06": {"optical_permittivity": 6.43, "static_permittivity": 7.32, "mean_longitudinal_optical_phonon_meV": 73}, "masses_of_one_band_and_valley_in_HSE06": {"electron": {"density_of_states": 0.86, "harmonic_mean": 0.86}, "hole": {"density_of_states": 1.9, "harmonic_mean": 0.49}}}, "notes_on_the_results": {"notes_with_values_in_HSE06_unless_they_name_another_method": ["In HSE06, DD-r²SCAN, HISS and r²SCAN the level stops moving along the line before it reaches the conduction band. An excited state, which an extended curve may follow, or other motions could still take it there, so this doesn't show that electrons are captured slowly.", "In DD-r²SCAN and HISS the bound on the hole's barrier holds only on this straight line. Two parabolas with the mean relaxation energy would cross at under half that height, so a bent path may be far lower.", "In r²SCAN an atom ended over 0.25 Å from its start, so the values are for another structure than HSE06's.", "In r²SCAN an atom moves by over 0.6 Å, so one straight vibration describes the change only roughly."]}, "run_times": ["HSE06 relaxation and search for lower electronic states in our DFT code, 3 runs (120 atoms): 25 to 30 s each on one H100.", "HSE06 in our DFT code: both charges' relaxations, the points of both curves, and the searches for lower electronic states (120 atoms): 198 s on one H100.", "HSE06 relaxation of the perfect supercell, and band edges in the primitive cell, in our DFT code (120 atoms): 11 s on one H100.", "HSE06 electron–phonon couplings with the band edges in our DFT code (120 atoms): 158 s on one H100.", "DD-r²SCAN in our DFT code: both charges' relaxations, the points of both curves, and the searches for lower electronic states (120 atoms): 251 s on one H100.", "DD-r²SCAN relaxation of the perfect supercell, and band edges in the primitive cell, in our DFT code (120 atoms): 13 s on one H100.", "HISS in our DFT code: both charges' relaxations, the points of both curves, and the searches for lower electronic states (120 atoms): 249 s on one H100.", "HISS relaxation of the perfect supercell, and band edges in the primitive cell, in our DFT code (120 atoms): 23 s on one H100.", "r²SCAN in our DFT code: both charges' relaxations, the points of both curves, and the searches for lower electronic states (120 atoms): 1,056 s on 32 vCPUs (AMD EPYC 9755).", "r²SCAN relaxation of the perfect supercell, and band edges in the primitive cell, in our DFT code (120 atoms): 19 s on 32 vCPUs (AMD EPYC)."]}